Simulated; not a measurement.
{"formula": "YScPt2", "space_group": "P2_1/m", "property": "optical response and colour of a metal", "method": {"name": "r²SCAN", "program": "dft", "known_error": "In our tests on 21 metals, its reflectance near 633 nm missed the measured one by 4 percentage points in the median, but by 19 to 28 in copper, TiN and AuAl₂, and in an earlier test by 38 in VN."}, "notes": ["The spectrum is that of independent particles, without local fields or spin–orbit coupling. The free electrons' damping isn't calculated, but taken as 0.1 eV. The transitions between bands are smeared by 0.1 eV, and their lifetimes, which would smooth peaks and dips, are left out.", "A reflectance is a flat surface's at normal incidence, and the colour is that of its mirror reflection in daylight. They and ε are means over polarisations. The film is free-standing and has that mean ε, and the sunlight is AM1.5G. The sphere is far smaller than the wavelength, and a value for a range is a mean over photon energy.", "The lowest plasmon is taken as the first energy at which ε₁ rises through zero with an ε₂ under 2, or under 5 if that zero is sharp. The strongest peak of energy loss can lie far higher. Over 8 eV ε₁ often grazes zero, so the plasmon can be many eV wide, and another zero could have counted. Its energy hasn't been tested against measurement."], "structure": {"cell": {"a": 5.731, "b": 4.521, "c": 6.582, "beta": 111.54}, "sites": [["Y", "2e", 0.1739, 0.25, 0.3917], ["Sc", "2e", 0.633, 0.25, 0.8931], ["Pt", "2e", 0.1152, 0.25, 0.8918], ["Pt", "2e", 0.6363, 0.25, 0.2953]], "relaxed_in": "r²SCAN", "starting_structure": "a calculated one from the Alexandria database"}, "values": {"unscreened_plasma_energy_of_free_electrons_eV": 4.41, "least_unscreened_plasma_energy_over_polarisations_eV": 3.85, "polarisation_of_plasmon_and_onset": "in the direction in which the crystal conducts best", "lowest_plasmon_eV": 12.57, "interband_onset_eV": null, "reflectance_percent": {"450 nm": 42, "550 nm": 57, "633 nm": 60, "650 nm": 60}, "permittivity_at_633_nm": {"ε1": -6.8, "ε2": 18}, "interband_ε2": {"0.5 eV": 47, "0.75 eV": 39, "1 eV": 30, "1.25 eV": 24, "1.5 eV": 24, "2 eV": 17, "3 eV": 7.9, "5 eV": 12}, "plasmonic_quality_−ε1/ε2_at_633_nm": 0.38, "colour_CIELAB": {"L*": 80, "a*": -2, "b*": 13, "C*": 13}, "sunlight_absorbed_by_an_opaque_piece_percent": 41, "daylight_through_a_10_nm_film_percent": 31, "width_of_hyperbolic_range_eV": 0.0, "absorption_of_a_small_sphere_in_water_um2_per_um3": {"400 to 700 nm": 23, "700 to 1350 nm": 5.7}, "mean_interband_ε2_from_800_to_2500_nm": 31}, "ground_state": {"method": "r²SCAN", "program": "dft", "energy_above_hull_meV_per_atom": 49, "magnetic_order": "none"}, "notes_on_the_results": {"notes": ["The free electrons' plasma energy is 4.41 eV (5.1 at 38° from a, 4.2 at 17° from c and 3.8 along b). The plasmon is given for light polarised in the direction in which the crystal conducts best. That polarisation's ε₁ first rises through zero at 2.93 eV, but with an ε₂ of 9.7 that is too damped to count as a plasmon. The lowest zero that is sharp, or has little loss, is the plasmon at 12.57 eV.", "Up to 8 eV, the mean ε₂ of the transitions between bands has a local peak of 12 at 4.9 eV. For light polarised in the direction in which the crystal conducts best, the ε₂ of the transitions between bands is already over 1 at 0.3 eV, the lowest energy that is looked at, so no onset is given. A clear window, in which it stays under 1 just above the plasmon, is looked for only where the plasmon lies under 5 eV.", "At 633 nm, by axis, ε is −11 + 21i along b, −9.0 + 18i at 22° from c and −0.67 + 15i at 43° from a. Depending on the polarisation, the reflectance runs from 50 to 66%, a contrast of 16 points.", "The absorption of a small sphere of it in water has no strong, clear peak between 0.5 and 5 eV. The sphere's plasmon needs ε₁ near −3.5 and a small ε₂.", "From 0.96 eV to 1.70 eV, ε₁ is negative for one polarisation and positive for another, and that is the widest of several such stretches. But to count as hyperbolic it has to be larger in size than ε₂ in both, and no such range is 0.05 eV wide. Within that stretch it comes nearest at 1.40 eV, where ε is −5.0 + 16i at 34° from a and 3.4 + 28i at 12° from c.", "The remaining notes are on the crystal's structure and ground state.", "The crystal lies 49 meV per atom above another structure of this formula, one from our own calculations in space group Cmcm."]}, "run_times": {"this_property": ["r²SCAN single point with independent-particle optics (8 atoms, 392 k-points, 196-point k-mesh for the optics, 146 bands, k·p interpolation between the k-points): 1.8 min on 4 vCPUs (AMD EPYC)."]}}